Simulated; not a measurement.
{"formula": "NaAgOsBr6", "space_group": "P-31c", "property": "orbital make-up of the electronic states", "method": {"name": "r²SCAN+rVV10, with Löwdin's projections of the states", "program": "our DFT code", "known_error": "In our tests on 61 crystals, our DFT code and VASP agreed within 0.05 eV on a centre and 1 point on a share nine times in ten, but another choice of orbitals often changes a share by 10 to 60% of itself, and typically moves a centre by 0.1 eV, or by 0.3 for an early metal's d and 0.7 for a metal's p."}, "notes": ["Our DFT code projects the states on free atoms' orbitals, made orthogonal by Löwdin's method, and our own script averages over energy, so counts and shares are approximate.", "The values leave out spin–orbit coupling.", "The remaining notes are on the crystal's structure and ground state.", "Without a U, the gap in r²SCAN+rVV10 of a compound with moments on an open d shell can be several times too narrow.", "r²SCAN+rVV10 can choose the wrong magnetic order, or give one to a crystal that really has none."], "caution": "The crystal's structure or ground state is in some doubt; see the notes after the results.", "structure": {"cell": {"a": 6.862, "c": 11.853}, "sites": [["Na", "2c", "1/3", "2/3", 0.25], ["Ag", "2b", 0, 0, 0], ["Os", "2d", "2/3", "1/3", 0.25], ["Br", "12i", 0.0387, 0.3702, 0.6268]], "relaxed_in": "r²SCAN+rVV10", "starting_structure": "a calculated one from the Alexandria database"}, "values": {"filled_shells": null, "shares_of_the_band_edges_percent": null}, "ground_state": {"method": "r²SCAN+rVV10", "program": "our DFT code", "energy_above_hull_meV_per_atom": 45, "magnetic_order": "antiferromagnetic"}, "notes_on_the_results": {"notes": ["A run for this analysis departs from the ground state's: the gap between the same k-points is 0.03 eV in place of 0.27. So one of the two isn't converged, or they are in different states. For that reason its figures, which follow, don't count as the crystal's values. Filled states per atom, of the shells that this analysis covers, with their centre, and in brackets their mean energies around the 10% and the 90% mark: Ag 4d, 9.9 electrons at −3.12 eV (−4.37 to −1.66); Os 5d, 6.5 electrons at −3.21 eV (−5.29 to −0.40); Br 4p, 5.4 electrons at −3.09 eV (−5.21 to −1.28). Energies are from the valence-band top, and states are counted down to −12 eV, or −17 for Br 4p. A shell may have gaps between its marks, and a little weight in a distant band can pull either one far out.", "A run for this analysis departs from the ground state's: the gap between the same k-points is 0.03 eV in place of 0.27. So one of the two isn't converged, or they are in different states. For that reason its figures, which follow, don't count as the crystal's values. States within 0.3 eV of the valence-band top: 64% Os 5d, 30% Br 4p, 2% Ag 4d and 4% in other orbitals. The highest filled state itself is 61% Os 5d, 33% Br 4p and 4% Ag 4d. States within 0.3 eV of the conduction-band bottom: 63% Os 5d, 32% Br 4p, 2% Ag 4d and 3% in other orbitals. The lowest empty state itself is 62% Os 5d, 33% Br 4p, 3% Ag 4d and 3% in other orbitals. The analysis covers only Ag 4d, Os 5d and Br 4p, so any other shell, such as the s of Na, Ag and Os, counts among the other orbitals, however large its part.", "The remaining notes are on the crystal's structure and ground state.", "A distortion to a lower symmetry strains the crystal by up to 0.3% and shifts atoms by up to 0.02 Å, which is averaged out in the structure that is given.", "The ground state leaves out spin–orbit coupling, which is strong on Os, and can change or remove the moments, and with them the order and any gap."]}, "run_times": {"this_property": ["Our DFT code, r²SCAN+rVV10 single point with density of states, 2 runs (36 atoms, 200-point k-mesh for the density of states, spin-polarised): 12 min (96 k-points) and 14 min (45 k-points) on 16 vCPUs."]}}